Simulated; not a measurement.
{"formula": "La2CuAuAl6", "space_group": "P4mm", "property": "orbital make-up of the electronic states", "method": {"name": "r²SCAN, with Löwdin's projections of the states", "program": "our DFT code", "known_error": "In our tests on 61 crystals, our DFT code and VASP agreed within 0.05 eV on a centre and 1 point on a share nine times in ten, but another choice of orbitals often changes a share by 10 to 60% of itself, and typically moves a centre by 0.1 eV, or by 0.3 for an early metal's d and 0.7 for a metal's p."}, "notes": ["Our DFT code projects the states on free atoms' orbitals, made orthogonal by Löwdin's method, and our own script averages over energy, so counts and shares are approximate.", "A shell's centre is the mean energy of the middle 80% of its filled states, over all its element's atoms, and its marks are the means around their 10% and 90% points. Its count includes its share of the bonds, so a formally empty shell has one too.", "Energies are from the Fermi level, and states are counted down to −12 eV, or −17 for La 5d and Al 3p. A shell may have gaps between its marks, so its centre is a mean and needn't be a level. Weight in a distant band can pull a mark far out, and the centre too.", "Densities of states are of both spins, and are converged to about 5%, except beside narrow peaks and in dips. Those at the Fermi level are averaged over about 0.1 eV, so beside a steep edge they take in its tail.", "The rest of the states lies in shells that aren't named, such as most elements' outer s, or in no orbital, as between the atoms. Most metals' empty p shells aren't projected on, so their neighbours' counts and shares take in part of that weight.", "The d shell of La is wide enough to take in part of the neighbours' states, so its weight in the filled states and at the Fermi level can be too high.", "The f shell of La is empty in the free atom, so its count is mixed in from other states, and its weight in the filled states and at the Fermi level depends much on the projection.", "These states are calculated without spin–orbit coupling, which would split Au 5d."], "values": {"filled_shells": {"La 5d": {"electrons_per_atom": 2.3, "centre_eV": -2.13, "lower_mark_eV": -6.1, "upper_mark_eV": -0.4}, "La 4f": {"electrons_per_atom": 0.1, "centre_eV": -1.63, "lower_mark_eV": -4.8, "upper_mark_eV": -0.2}, "Cu 3d": {"electrons_per_atom": 9.7, "centre_eV": -3.57, "lower_mark_eV": -4.1, "upper_mark_eV": -2.8}, "Au 5d": {"electrons_per_atom": 9.5, "centre_eV": -5.72, "lower_mark_eV": -6.5, "upper_mark_eV": -4.5}, "Al 3p": {"electrons_per_atom": 2.2, "centre_eV": -3.01, "lower_mark_eV": -7.2, "upper_mark_eV": -0.7}}, "states_at_the_fermi_level_per_eV_per_atom": 0.25, "mean_states_per_eV_per_atom_in_ranges_from_the_fermi_level": {"−1.5 to 0 eV": 0.53, "−0.3 to 0 eV": 0.33, "0 to 0.3 eV": 0.21, "0 to 1.5 eV": 0.35}, "shares_at_the_fermi_level_percent": {"Al 3p": 43, "La 5d": 35, "La 4f": 4, "Cu 3d": 2, "Au 5d": 2, "the rest": 13}, "states_at_the_fermi_level_per_eV_per_atom_of_its_element": {"La 5d": 0.43, "La 4f": 0.054, "Cu 3d": 0.053, "Au 5d": 0.051, "Al 3p": 0.18}}, "structure": {"cell": {"a": 4.328, "c": 10.797}, "sites": [["La", "1a", 0, 0, 0], ["La", "1b", 0.5, 0.5, 0.4919], ["Cu", "1a", 0, 0, 0.3568], ["Au", "1b", 0.5, 0.5, 0.8604], ["Al", "1a", 0, 0, 0.5816], ["Al", "1b", 0.5, 0.5, 0.0936], ["Al", "2c", 0.5, 0, 0.2451], ["Al", "2c", 0.5, 0, 0.7344]], "relaxed_in": "r²SCAN", "starting_structure": "a calculated one from the Materials Project"}, "ground_state": {"method": "r²SCAN", "program": "our DFT code", "energy_above_hull_meV_per_atom": 2, "magnetic_order": "none"}, "notes_on_the_results": {"notes": ["Within 1.5 eV of the Fermi level the density of states, per eV and atom and averaged over about 0.1 eV, is highest (0.78) at −1.25 eV. It stays above half of that from −2.43 to −0.28 eV, which reaches beyond those 1.5 eV. Within 1.5 eV of the Fermi level it is lowest (0.19) at +0.50 eV."]}, "run_times": {"this_property": ["Our DFT code, r²SCAN single point with density of states (10 atoms, 256 k-points, 1,350-point k-mesh for the density of states): 24 s on 16 vCPUs (AMD EPYC)."]}}